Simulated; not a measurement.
{"formula": "C12H8O2S", "space_group": "P2_1", "property": "orbital make-up of the electronic states", "method": {"name": "r²SCAN+rVV10, with Löwdin's projections of the states", "program": "our DFT code", "known_error": "In our tests on 61 crystals, our DFT code and VASP agreed within 0.05 eV on a centre and 1 point on a share nine times in ten, but another choice of orbitals often changes a share by 10 to 60% of itself, and typically moves a centre by 0.1 eV, or by 0.3 for an early metal's d and 0.7 for a metal's p."}, "notes": ["Our DFT code projects the states on free atoms' orbitals, made orthogonal by Löwdin's method, and our own script averages over energy, so counts and shares are approximate.", "A shell's centre is the mean energy of the middle 80% of its filled states, over all its element's atoms, and its marks are the means around their 10% and 90% points. Its count includes its share of the bonds, so a formally empty shell has one too.", "What a shell has below the lowest energy that is counted, as in the 2s bands of N, O and F, is left out, so its count can be short.", "Energies are from the valence-band top, and states are counted down to −12 eV. A shell may have gaps between its marks, so its centre is a mean and needn't be a level. Weight in a distant band can pull a mark far out, and the centre too.", "The shares of the highest filled and the lowest empty state are means over any states that are degenerate with them. Those within 0.3 eV can differ, since a flatter band nearby can outweigh that state.", "The rest of the states lies in shells that aren't named, such as most elements' outer s, or in no orbital, as between the atoms.", "The remaining notes are on the crystal's structure and ground state.", "In a crystal of molecules, the gap in r²SCAN+rVV10 was typically 35 to 45% narrower than by G₀W₀ in our tests."], "structure": {"cell": {"a": 6.054, "b": 7.053, "c": 11.191, "beta": 91.05}, "sites": [["C", "2a", 0.0499, 0, 0.2009], ["C", "2a", 0.0764, 0.1322, 0.4752], ["C", "2a", 0.1272, 0.6877, 0.1337], ["C", "2a", 0.0833, 0.1971, 0.2476], ["C", "2a", 0.0873, 0.1726, 0.9145], ["C", "2a", 0.162, 0.4851, 0.8471], ["C", "2a", 0.1703, 0.2164, 0.3724], ["C", "2a", 0.1982, 0.8515, 0.1921], ["C", "2a", 0.1975, 0.1682, 0.5768], ["C", "2a", 0.2351, 0.3224, 0.906], ["C", "2a", 0.2738, 0.6672, 0.8302], ["C", "2a", 0.3609, 0.3144, 0.3987], ["H", "2a", 0.0745, 0.5499, 0.5262], ["H", "2a", 0.1652, 0.1219, 0.6668], ["H", "2a", 0.1387, 0.0429, 0.9588], ["H", "2a", 0.2415, 0.5704, 0.1241], ["H", "2a", 0.1926, 0.2734, 0.1877], ["H", "2a", 0.3647, 0.8638, 0.228], ["H", "2a", 0.3989, 0.314, 0.9464], ["H", "2a", 0.4671, 0.3876, 0.3376], ["O", "2a", 0.1357, 0.7838, 0.7676], ["O", "2a", 0.455, 0.7191, 0.8641], ["S", "2a", 0.4259, 0.3036, 0.5475]], "relaxed_in": "r²SCAN+rVV10", "starting_structure": "a measured one from the Crystallography Open Database"}, "values": {"filled_shells": {"C 2p": {"electrons_per_atom": 2.7, "centre_eV": -4.69, "lower_mark_eV": -9.1, "upper_mark_eV": -0.8}, "H 1s": {"electrons_per_atom": 0.7, "centre_eV": -5.79, "lower_mark_eV": -9.3, "upper_mark_eV": -3.1}, "O 2p": {"electrons_per_atom": 4.4, "centre_eV": -3.9, "lower_mark_eV": -8.0, "upper_mark_eV": -1.2}, "S 3p": {"electrons_per_atom": 3.7, "centre_eV": -2.93, "lower_mark_eV": -6.5, "upper_mark_eV": -0.5}}, "shares_within_0.3_eV_of_the_valence_band_top_percent": {"C 2p": 89, "S 3p": 8, "O 2p": 2, "the rest": 1}, "shares_within_0.3_eV_of_the_conduction_band_bottom_percent": {"C 2p": 78, "O 2p": 16, "H 1s": 1, "the rest": 4}, "shares_of_the_highest_filled_state_percent": {"C 2p": 80, "S 3p": 19, "the rest": 1}, "shares_of_the_lowest_empty_state_percent": {"C 2p": 78, "O 2p": 18, "H 1s": 1, "the rest": 4}}, "ground_state": {"method": "r²SCAN+rVV10", "program": "our DFT code", "energy_above_hull_meV_per_atom": 215, "magnetic_order": "none"}, "notes_on_the_results": {"notes": ["The remaining notes are on the crystal's structure and ground state.", "Its volume ends 6% smaller than in the measured structure from which it began. The calculation leaves out thermal and zero-point expansion."]}, "run_times": {"this_property": ["Our DFT code, r²SCAN+rVV10 single point with density of states (46 atoms, 48 k-points, 360-point k-mesh for the density of states): 1.7 min on 16 vCPUs (AMD EPYC)."]}}